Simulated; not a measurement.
{"formula": "ZnPu2F8", "space_group": "C2/m", "property": "effective masses", "method": {"name": "r²SCAN without spin–orbit coupling or phonons, as the bare bands' conductivity masses, averaged over each edge's carriers at 300 K", "program": "The DFT code and BoltzTraP2 26.3.1"}, "notes": ["A carrier's mass is the harmonic mean over directions.", "The distance to the next band is the least at one k-point, among the states within 0.1 eV of the edge.", "The moments are held in their order, which a real crystal may have lost at 300 K. Another order, even of nearly the same energy, can halve or double a heavy mass.", "Values are capped at 50 mₑ. A heavier mass is only rough, and the interpolation's noise can make it far too light.", "In reality an actinide's 5f bands are much changed by spin–orbit coupling and by correlation, which are left out, so the figures for any edge that is made of them are only a rough guide.", "Coordinates of k are in the reciprocal axes of the conventional cell.", "The remaining notes are on the crystal's structure and ground state.", "A partly filled 5f shell has several states in r²SCAN, and a calculation can end in one that is up to 0.1 eV per atom above the lowest, with another gap and another ranking of the magnetic orders.", "r²SCAN puts the filled 5f levels of plutonium too high and the empty ones too low, so the real gap may be much wider than r²SCAN's, as it was by 1.5 to 2 eV in our tests of three dioxides.", "With spin–orbit coupling a gap in r²SCAN is usually too narrow, so it needn't be nearer the real one than the gap without.", "r²SCAN can choose the wrong magnetic order, or give one to a crystal that really has none."], "caution": "Some of these results are doubtful; see the notes after them.", "values": {"electron_mass_mₑ": 41, "electron_masses_by_direction_mₑ": {"along c": 14, "along b": "over 50", "normal to the bc plane": "over 50"}, "electron_density_of_states_mass_mₑ": 27, "effective_density_of_conduction_states_at_300_K_per_cm3": 3.5e+21, "conduction_bottom_at": "zone-boundary point k = (1, 0, 0)", "distance_to_the_next_conduction_band_of_its_spin_eV": 0.03, "hole_mass_mₑ": "over 50", "hole_masses_by_direction_mₑ": {"at 2° from c": 35, "along b": "over 50", "at 2° from the normal to the bc plane": "over 50"}, "hole_density_of_states_mass_mₑ": 31, "effective_density_of_valence_states_at_300_K_per_cm3": 4.2e+21, "valence_top_at": "zone-boundary point k = (1, 0, −0.5)", "distance_to_the_next_valence_band_of_its_spin_eV": 0.26}, "structure": {"cell": {"a": 9.868, "b": 7.33, "c": 4.695, "beta": 108.66}, "sites": [["Zn", "2a", 0, 0, 0], ["Pu", "4i", 0.3249, 0, 0.6469], ["F", "4i", 0.1206, 0, 0.7523], ["F", "4i", 0.4176, 0, 0.1988], ["F", "8j", 0.1474, 0.1874, 0.2631]], "relaxed_in": "r²SCAN", "starting_structure": "a calculated one from the Alexandria database"}, "ground_state": {"method": "r²SCAN", "program": "dft", "energy_above_hull_meV_per_atom": 89, "magnetic_order": "antiferromagnetic"}, "notes_on_the_results": {"notes": ["Electrons, whose edge lies at the zone-boundary point k = (1, 0, 0): 14.4 mₑ along c, over 500 along b and over 500 normal to the bc plane, with a harmonic mean of 41.2. Their density-of-states mass, with all bands and valleys, is 26.9 mₑ. At the edge's own wavevector, the next band of its spin lies 0.20 eV higher. Among the states within 0.1 eV of the edge, that vertical distance falls to about 0.03 eV.", "Holes, whose edge lies at the zone-boundary point k = (1, 0, −0.5): 34.6 mₑ at 2° from c, 450 along b and 780 at 2° from the normal to the bc plane, with a harmonic mean of 92. Their density-of-states mass, with all bands and valleys, is 30.6 mₑ. At the edge's own wavevector, the next band of its spin lies 0.35 eV lower. Among the states within 0.1 eV of the edge, that vertical distance falls to about 0.26 eV.", "The gap of these bands, 1.02 eV, is well under HSE06's, 3.72, so their edges may be other states than the real ones, or have other shapes.", "The remaining notes are on the crystal's structure and ground state.", "The ground state's moments on plutonium are the spins alone, without the orbital moments that spin–orbit coupling brings. The real moments on plutonium, and their order, may be quite different, or they may vanish."], "on_the_method": {"known_error": "We have no test on magnets or on bands as narrow as its electrons' and holes', whose masses depend strongly on the functional, and whose real carriers often hop as small polarons."}}, "run_times": {"this_property": ["r²SCAN single point with band energies, 4 runs (11 atoms, 252 k-points, spin-polarised): from 72 s (bands at 97 k-points) to 3.9 min (bands at 320 k-points) on 16 vCPUs, summing to 10 min.", "BoltzTraP2, band interpolation and Boltzmann transport (11 atoms, 10 bands, 97 irreducible k-points): 7 s on 4 vCPUs (AMD EPYC).", "Together these used 2.7 vCPU-hours."]}}